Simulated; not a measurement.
{"formula": "NaBr", "space_group": "Fm-3m", "property": "the band gap in LAK, TASK, mTASK or HLE17, semilocal stand-ins for a hybrid", "method": {"name": "a meta-GGA made for gaps, starting from the crystal as relaxed in r²SCAN+rVV10", "program": "VASP 6.6.1", "settings": {"functional": "mTASK"}, "run_in": "mTASK", "in_general": "Each meta-GGA is self-consistent on the ground state's structure and magnetic order, without spin–orbit coupling. In our tests against measured gaps, mean errors for s–p semiconductors and wide-gap insulators were: TASK +0.1 and −0.5 eV, mTASK +0.4 and +0.5, LAK −0.2 and −2.4, HLE17 −0.3 and −1.7, and r²SCAN −0.6 and −2.5. All were low for oxides with empty d shells, and TASK averaged −0.7 in oxides and fluorides. VASP gives the levels, and our own scripts find the band edges. Any check in GPAW calls Libxc through a wrapper of our own for LAK and HLE17, and makes some of its PAW files afresh."}, "structure": {"cell": {"a": 5.897}, "sites": [["Na", "4a", 0, 0, 0], ["Br", "4b", 0.5, 0.5, 0.5]], "relaxed_in": "r²SCAN+rVV10", "starting_structure": "a measured one from the Crystallography Open Database"}, "values": {"band_gap_in_mTASK_in_eV": 8.74, "excess_of_the_least_direct_gap_over_the_band_gap_in_mTASK_in_eV": 0}, "notes_on_the_results": {"notes": ["Band gap in mTASK, by VASP, on the structure that r²SCAN+rVV10 gave: 8.74 eV, direct, at Γ.", "Band gap in r²SCAN+rVV10 itself, by our DFT code in the ground state: 4.99 eV, direct, at Γ."]}, "run_times": {"this_calculation": ["VASP, mTASK ground state and band-edge search (2 atoms, 6×6×6 k-mesh): 24 s on 16 vCPUs (Intel Xeon)."]}}